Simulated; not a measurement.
{"formula": "MoFe3Ir12", "space_group": "P4/mmm", "property": "electric field gradients and quadrupole couplings", "method": {"name": "r²SCAN", "program": "dft", "known_error": "These runs use the DFT code's usual PAW data, as the ground state did."}, "notes": ["The gradients are for atoms at rest. Vzz is the tensor's principal value of largest size. A coupling is the size of eQVzz/h, for the isotope's tabulated quadrupole moment Q (Stone, IAEA, INDC(NDS)-0833, 2021). A site's number counts its element's sites in the structure's order.", "Spin–orbit coupling is left out, which can move the gradients at and beside Ir. In our tests it moved some heavy elements' by next to nothing, and Bi's in Bi₂Se₃ by over half.", "The remaining notes are on the crystal's structure and ground state.", "r²SCAN puts the magnetic metals Cr, Fe and Co too low in energy beside many of their compounds, so one that has been made can seem unstable, most of all where that element is among its competing phases.", "r²SCAN can give a metal moments that are too large, or that the real one lacks, and can choose the wrong order."], "caution": "Some of these results are doubtful; see the notes after them.", "structure": {"cell": {"a": 3.819, "c": 15.321}, "sites": [["Mo", "1a", 0, 0, 0], ["Fe", "1b", 0, 0, 0.5], ["Fe", "2g", 0, 0, 0.2547], ["Ir", "1c", 0.5, 0.5, 0], ["Ir", "1d", 0.5, 0.5, 0.5], ["Ir", "2h", 0.5, 0.5, 0.2507], ["Ir", "4i", 0, 0.5, 0.125], ["Ir", "4i", 0, 0.5, 0.3759]], "relaxed_in": "r²SCAN", "starting_structure": "a calculated one from the Alexandria database"}, "values": {"sites": {"Mo": {"Vzz_1e21_V_per_m2": -0.23, "asymmetry": 0.75, "isotope": "95Mo", "quadrupole_coupling_size_MHz": 0.124, "highest_NQR_line_MHz": 0.034}, "Fe1": {"Vzz_1e21_V_per_m2": -0.54, "asymmetry": 0.6}, "Fe2": {"Vzz_1e21_V_per_m2": -0.68, "asymmetry": 0.05}, "Ir1": {"Vzz_1e21_V_per_m2": -2.36, "asymmetry": 0.11, "Vzz_axis": "along c", "isotope": "191Ir", "quadrupole_coupling_size_MHz": 46.6, "highest_NQR_line_MHz": 23.4}, "Ir2": {"Vzz_1e21_V_per_m2": -5.05, "asymmetry": 0.18, "Vzz_axis": "along c", "isotope": "191Ir", "quadrupole_coupling_size_MHz": 99.7, "highest_NQR_line_MHz": 50.1}, "Ir3": {"Vzz_1e21_V_per_m2": -5.18, "asymmetry": 0.05, "Vzz_axis": "along c", "isotope": "191Ir", "quadrupole_coupling_size_MHz": 102, "highest_NQR_line_MHz": 51.2}, "Ir4": {"Vzz_1e21_V_per_m2": -3.85, "asymmetry": 0.18, "Vzz_axis": "at right angles to c", "isotope": "191Ir", "quadrupole_coupling_size_MHz": 75.9, "highest_NQR_line_MHz": 38.2}, "Ir5": {"Vzz_1e21_V_per_m2": -5.56, "asymmetry": 0.2, "Vzz_axis": "at right angles to c", "isotope": "191Ir", "quadrupole_coupling_size_MHz": 110, "highest_NQR_line_MHz": 55.2}}}, "ground_state": {"method": "r²SCAN", "program": "dft", "energy_above_hull_meV_per_atom": 15, "magnetic_order": "antiferromagnetic", "kind_of_order_is_decided_in_this_method": false}, "notes_on_the_results": {"notes": ["At Ir1, a coarser mesh of k-points changes the gradient by 22%.", "At Ir2, a coarser mesh of k-points changes the gradient by 11%.", "At Ir3, a coarser mesh of k-points changes the gradient by 11%.", "At Ir4, a coarser mesh of k-points changes the gradient by 15%.", "At Ir5, a coarser mesh of k-points changes the gradient by 11%.", "By Löwdin's projections in the DFT code, Ir2's d orbitals hold 7.96 electrons, and dxy + dx²−y² − (dxz + dyz)/2 − dz² is +0.09, with z along the axis of Vzz; Ir3's d orbitals hold 7.96 electrons, and dxy + dx²−y² − (dxz + dyz)/2 − dz² is +0.09, with z along the axis of Vzz; Ir5's d orbitals hold 7.96 electrons, and dxy + dx²−y² − (dxz + dyz)/2 − dz² is +0.09, with z along the axis of Vzz. These counts move charge from anions to cations, so they compare only between sites with like neighbours, and to about 0.03 electron. A positive imbalance makes Vzz more positive, but uneven p orbitals, which aren't counted, often outweigh it.", "The gradient at Ir1, Ir2, Ir3, Ir4 and Ir5 is less sure than the known error says.", "At Mo, Fe1 and Fe2, a coarser mesh of k-points may change the gradient by up to a quarter, or by 0.04 × 10²¹ V/m² where it is small.", "The gradients are those of the magnetic state, whose order, uneven filling of the orbitals or slight distortion can give a site a gradient or an asymmetry that the structure's symmetry forbids. Where it makes a site's atoms differ, the largest is given. Vzz runs from −3.85 to −3.67 at Ir4 and from −5.56 to −4.32 at Ir5. An NQR line leaves out the hyperfine field of that order, which would split it.", "The remaining notes are on the crystal's structure and ground state.", "The magnetic order is undecided, since the lowest states are too close to rank with confidence.", "In its magnetic order, a distortion strains the crystal by up to 0.3%, which is averaged out in the structure that is given."]}, "run_times": {"this_property": ["r²SCAN single point with electric field gradients (32 atoms, 224 k-points, spin-polarised): 6.4 min on 16 vCPUs (Intel Xeon).", "r²SCAN single point with electric field gradients on a coarser k-mesh as a check (32 atoms, 112 k-points, spin-polarised): 81 s on 16 vCPUs (Intel Xeon).", "r²SCAN single point (32 atoms, 576 k-points, spin-polarised): 7.0 min on 16 vCPUs (Intel Xeon).", "Together these used 3.9 vCPU-hours."]}}